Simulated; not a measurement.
{"film": "NiAl", "face": "NiAl(110)", "precursor": "Ni(CH2CHCH2)Cp", "co_reactants": ["Al(CH3)3"], "abbreviations": {"CpH": "cyclopentadiene, C5H6", "Cp": "cyclopentadienyl, C5H5"}, "about": "A calculated cycle of thermal atomic layer deposition (ALD), in growth on one face of the film itself, so it says nothing of nucleation on another material. Its values are calculated, and use a measurement only where they say so. The precursor and the process may never have been tried, and volatility wasn't calculated. * marks an adsorbed species, (g) a gas and (s) a solid. Formulas show which atoms are joined, and no multiple bonds.", "caveat": "In rev-vdW-DF2's tests of this slab with Cl, CO and an adatom, a finer k-mesh than the energies' moved an energy of adsorption by up to 0.02 eV (1.2%), a wider cell (where the site was the same) by 0.01 eV (1.1%), and more held layers by 0.04 eV (2.9%), where the percentages are of those energies' mean size.", "series": ["Thermal ALD on NiAl(110) with Al(CH3)3, in which the metal's precursor changes", "Thermal ALD on NiAl(110) from Ni(CH2CHCH2)Cp, in which the co-reactant changes", "Thermal ALD from Ni(CH2CHCH2)Cp and Al(CH3)3, in which the film or its face changes"], "conditions": "Ni(CH2CHCH2)Cp at 10 Pa for 2 s, then Al(CH3)3 at 100 Pa for 10 s, each followed by 5 s in vacuum. Single Al(CH3)3 units are in equilibrium with larger molecules, which are taken to land as such units with no barrier.", "method": {"slab": "The slab was cut from the crystal at rev-vdW-DF2's lattice (a = 2.881 Å), and is 6.2 Å thick, with its lowest 50% of atoms held and Al and Ni outermost. In rev-vdW-DF2 it had the lowest surface energy of 8 endings of 5 low-index faces that aren't polar, each in its smallest cell, at chemical potentials midway between those of the film's equilibria with its two neighbouring solids.", "dft": "Plane-wave PAW DFT in our DFT code. Each adsorbed fragment and each step was calculated alone on a slab about 11 to 14 Å wide. Learned potentials proposed poses and paths, and rev-vdW-DF2 gave the structures and the adsorbates' harmonic vibrations. r²SCAN+rVV10, optB88-vdW and RPBE are single points on those. optB88-vdW is close kin to rev-vdW-DF2, so their agreement shows little. RPBE has no dispersion, and can leave a molecule unbound on those structures, which acts as a false barrier to its landing, so its kinetics means little for bulky precursors.", "network": "The steps were listed by rule: the loss of each ligand, the scissions of small fragments, chosen transfers of H and of ligands, and the ways to volatile products. A step outside that list may be faster. A metal complex or silane that any of our cycles doses is taken only in the pose in which it lands, even where a step makes it on the face. Some have a form that is lower by 0.2 to about 2 eV, so such a step can be far too slow. A larger ligand breaks down only by the one or two routes that a rough search with the learned potential PET-MAD found easiest, and takes H in one order. That choice matters: for one Ru precursor, adding other cycles' carbon fragments cut the growth 7 to 600 times, and the precursor's own deposition thousands of times. The co-reactant by itself runs on all this cycle's steps, which depend on the precursor's ligands, so its own deposit, and whether growth counts as self-limited, can differ greatly between cycles on one face.", "rates": "Harmonic transition-state theory, on the adsorbates' own modes less a saddle's lowest, with those under 50 cm⁻¹ raised to that, and ideal gases with their full entropy. There's no tunnelling, and equivalent paths count once. Diffusion and a molecule's landing in its adsorbed state are assumed to have no barrier. An atom joins or leaves a solid, with no barrier, as a bare adatom. On a flat face a lone one usually lies well above the solid, so the last ligand may leave more easily at a real step or island. A metal atom can also do so with one of the face's O, as at a kink, and in a further run with one halogen. Either can give etching, which may or may not be real. Where DFT's layers of a compound film's own elements, or of Al or Zn, gather into islands, atoms also pass straight between those and the solids, which can speed etching as well as growth, though a step's values are a lone adatom's. Other atoms first have to leave theirs.", "simulation": "Our own mean-field rate equations, with 15 sites a nm² and nothing fitted to measurements, ran from the clean face for up to 100 cycles. Residues can go on building up for thousands, so even a growth that isn't marked as still changing may later fall, or stop. By-products never return, one with a metal, Si or B but no C or H leaves no faster than its vapour pressure in that functional allows (where it isn't also a reactant, and the calculated solids and 100 Pa of O2 can make it up; RPBE's is often many powers of ten above the others', and can give false etching), and the face keeps its structure. In a cycle, residues stay on top and block the face, and a solid that their chemical potentials favour is only noted. The precursor was also run by itself, on the steps that all its cycles on this face share, and once more with its metal's carbides, nitrides, oxides and phosphides free to grow and one atomic layer of the film within reach. Any carbon of its own can also become graphite, with no barrier, in a third such run, and in no other. In those three its own O, and its N except on a nitride, are crowded as its other fragments are. No other solid has a surface of its own, so the model can miss the growth of an oxide that ends a real window. The cycles ended sooner only where they repeated exactly, or were very slow to integrate. Any others are marked as still changing if their deposit varied by over 5% plus 0.005 atoms a nm² in the last 30, unless they swing. A swing's mean can depend on the time steps. The metal and each calculated compound of the film's two elements can grow, with no barrier to nucleation or to mixing, though a bare metal atom reaches a compound only through its pure solid, and one atomic layer of the earlier film can react in each cycle, or in the whole of a reactant's run by itself. Many windows rest on that depth. Bare foreign adatoms that are under 1e-20 a site name no solid, unless the face also holds islands of them, or bare carbon chains.", "crowding": "A fragment's binding weakens as in DFT's layers of it, or of one with the same two or more atoms other than H, and steeply beyond the densest, which a small cell can make too sharp for a large ligand. Any other, and NH3, is raised by the layer's spreading pressure times its van der Waals footprint, and if it's volatile by at most its binding. Any attraction in DFT's layers is left out, unless single atoms gather into islands. A gas with a calculated vapour pressure counts as volatile above 1e-4 Pa, a sharp switch that can itself start or stop the growth. Only this cycle's own layers lend their curves, so another cycle on this face may crowd the same fragment differently. A molecule that may lie on top of the layer takes almost no room, so one that evaporates slowly can pile up past a layer. A metal complex's saddle is raised as its reactants are, and any other by the mean of its two sides. There are no hydrogen bonds between unlike species, so NH3 and H2O are hindered too much. In 5678 of our rev-vdW-DF2 calculations of a fragment or a saddle in a layer of another, made after this rule was chosen, the mean rise was 0.52 eV, and 0.80 eV by this rule, whose mean error was 0.50 eV (77% of the rises' mean size). 40% of those layers were of O, CO, Cl or F, and 75% on pure metals. A full layer can jam, since a step's products need their whole size in it, which can give a false lack of growth. Growth can be very sensitive to those sizes: making one residue 7% smaller cut one cycle's a hundredfold, and giving fragments that differ only in H their own sizes, in place of one, moved some onsets by over 200 K, in several functionals alike. The model also assumes that H crowds only H, that bare metal atoms crowd only each other, that a co-reactant's own O, N, halogen, Si, B, Al or Zn species crowd only each other (but for O beside a halide or oxide precursor), and that all the rest crowd each other. In DFT's layers those groups do crowd each other. The assumption stands in for a real layer's defects and for reactions on top of it, so the groups' amounts can add up to more than a real face holds. One further run has a single group. Where a layer was calculated in two cells, and its lone fragment binds more strongly in the wider one than in the narrower, that gain is left out, as is any smaller repulsion."}, "checks_against_measurements": ["This model missed our pass mark against published processes (70% of each outcome right, and temperatures within 50 K, better than guessing their median and 75% in order). So did an earlier version, whose cases guided its changes. It ran at its own doses, on flat faces, and is fitted to no case, but wasn't built blind to any. Growth counted, self-limited or not, at any temperature that the paper tried, unless one foreign solid stayed favoured. The figures are rev-vdW-DF2's. Its new cases are too few for a pass. Of 6 processes that grew the metal, it grew it in 3, but all of those are just old cases with one more dose. In 6 that grew an oxide or a nitride, it grew no metal, but nothing else either. For 7 precursors, its temperatures of decomposition were a mean 219 K from the published ones (42% of the absolute temperature; +162 K with its sign), or 120 K (23%; +40 K) if their carbon can become graphite, against 85 K for guessing their median. Many of the published ones are only upper bounds, and one is disputed. On the old cases, which are no test of the changes, it grew the metal in 19 of the 24 that did (RPBE in 4, and rev-vdW-DF2 in 2 if every adsorbate crowds every other), and wrongly in 3 of the 11 that didn't. It was off by 78 K (16%; +58 K) in 18 lowest reported temperatures of growth, against 47 K for guessing, and by 267 K (50%; +255 K) in 8 of decomposition, or 126 K (24%; +37 K) with graphite, against 86 K. Temperatures outside 50 to 650 °C count as those ends, and without graphite 9 of the 15 precursors didn't decompose below 650 °C. Most of the processes that grew the metal burn the ligands of Ru, Rh or Ir, and none confirms the model's growth from a chloride, or of a silicide or an aluminide.", "Against the tabulated enthalpies of 26 whole reactions of 12 precursors (halides, carbonyls and RuO₄), for each molecule of precursor, the mean absolute error was 1.57 eV (47% of the mean size) in rev-vdW-DF2, 1.59 (47%) in r²SCAN+rVV10, 1.94 (57%) in optB88-vdW and 1.76 (52%) in RPBE. Every one was too far uphill in every method, so the methods' spread doesn't show this error. VASP repeated three of them in all but RPBE, and was a further 0.05 to 0.36 eV uphill (2% to 13% of the error). In rev-vdW-DF2, 93 differences between them of over 0.3 eV (5.1 on average) were 15% off, and 95% had the right sign. So rev-vdW-DF2 missed our pass mark (0.5 eV and 15%). For 3 that burn two precursors' ligands, the mean absolute error was 5.53 eV (8.9% of the mean size) in rev-vdW-DF2, 4.46 (7.1%) in r²SCAN+rVV10, 5.67 (9.1%) in optB88-vdW and 4.88 (7.8%) in RPBE. So rev-vdW-DF2 missed our pass mark (the same).", "Against 15 barriers of small molecules on Ru, Rh, Ir and NiAl, derived from measurements (three are those of functionals that match molecular beams, one of them RPBE), the mean absolute error was 0.41 eV (46% of the mean size) in rev-vdW-DF2, 0.50 (55%) in r²SCAN+rVV10, 0.35 (39%) in optB88-vdW and 0.16 (18%) in RPBE. On average rev-vdW-DF2 put the 7 from the gas 0.56 eV (77%) too low, the 5 splittings on the surface 0.29 eV (31%) too low and the 3 recombinations 0.28 eV (22%) too high. In rev-vdW-DF2, 29 differences between them of over 0.2 eV (0.87 on average) were 58% off, and 86% had the right sign. So rev-vdW-DF2 missed our pass mark (0.2 eV and 25%, with differences under 50% off and 85% right in sign). RPBE met it. Trends between faces are barely tested. No measured case had a halogen, a precursor or a large ligand, or was on Mo or a silicide.", "Against 9 binding energies of H, O and small molecules on Ru, Rh and Ir, derived from measurements, the mean absolute error was 0.33 eV (29% of the mean size) in rev-vdW-DF2, 0.49 (43%) in r²SCAN+rVV10, 0.33 (29%) in optB88-vdW and 0.29 (25%) in RPBE. In rev-vdW-DF2, all of them were too strong. RPBE's error is mostly that of NH₃ and two alkanes, which it binds too weakly or not at all. In rev-vdW-DF2, 7 differences between them of over 0.2 eV (0.61 on average) were 25% off, and 100% had the right sign. So rev-vdW-DF2 missed our pass mark (0.2 eV and 25%, with differences under 50% off and 85% right in sign). Trends between faces are barely tested. No measured case had a halogen, a precursor or a large ligand, or was on Mo or a compound."], "this_network": {"fragments": 66, "steps": {"with a saddle": 87, "with no saddle on their lowest proposed path": 3, "with an estimated top": 2}, "layers": 12}, "how_steps_are_given": "Each functional's list is the reaction energy and the barrier (electronic, in eV), and log10 of the rate constant per second at 200, 300 and 400 °C. All are for the bare face, and count from reactants that lie apart, so crowding changes them. A rate is the constant times each reactant's coverage, and a landing's is for one site at its dose's pressure. The bonds and the prefactor are rev-vdW-DF2's, and the prefactor goes with the electronic barrier at 300 °C. The lists of fastest steps rank only scissions, chosen transfers and desorption, and not additions or most other reverse steps, which may be faster.", "cycle": {"simulation": "rev-vdW-DF2's at 400 °C", "outcome": "no growth of NiAl, with solid C favoured", "route": "A closed route for one unit of film, which doesn't run at any useful rate. It's pieced together from the commonest steps in any of that simulation's cycles, with a preference for taking up a co-reactant and for ordinary by-products. It builds more of a large ligand than it takes up, by running that ligand's breakdown backwards. That is unlikely to be real, as the listed steps can make few other large molecules.", "net": {"reaction": "Ni(CH2CHCH2)Cp(g) + 15/4 Al(CH3)3(g) → NiAl(s) + 11/4 Al(CH3)2Cp(g) + 27/4 H2(g)", "agreement": "The functionals agree on the sign at 300 °C, where they differ by up to 0.97 eV, or 46% of its mean size.", "by_other_methods": {"about": "Enthalpy at 298 K, partly from measurement. The gases and the solid's free atoms are in each method, in Gaussians, with rev-vdW-DF2's vibrations. The atoms condense by their elements' measured enthalpies of sublimation (CRC Handbook, 2000), and a compound forms from its elements in rev-vdW-DF2. It has no spin–orbit coupling, whose lowering of a heavy atom would put deposition further downhill. No rate or simulation uses it. Against the tabulated enthalpies of 12 reductions of gaseous halides and oxides by H₂, the mean absolute error was 0.46 eV (20% of the mean size) in ωB97M-V, 0.55 (23%) in ωB97M(2) and 0.35 (15%) in CCSD(T). So ωB97M-V missed our pass mark (0.5 eV and 15%). On the 26 reactions by which the slabs' methods were checked, the mean absolute error was 0.72 eV (21% of the mean size) in ωB97M-V, 0.85 (25%) in ωB97M(2) and 0.32 (9.4%) in CCSD(T). On the 3 that burn ligands, the mean absolute error was 1.68 eV (2.7% of the mean size) in ωB97M-V, 1.68 (2.7%) in ωB97M(2) and 0.32 (2.1%) in CCSD(T) (on the 1 that gave a value). No scored case had Rh or Ir. The double hybrid ωB97M(2) can break down on Ni and Co complexes: it gives 4.0 eV for Ni(CO)4 → Ni + 4 CO, over twice CCSD(T)'s 1.9. No scored case had Co.", "enthalpy_at_25_°C_eV": {"CCSD(T)": 0.94, "ωB97M-V": -0.03, "ωB97M(2)": 1.94}}}, "doses": [{"dose": "Ni(CH2CHCH2)Cp", "sum": "Ni(CH2CHCH2)Cp(g) + Al* → NiAl(s) + CCHCHCHC* + 3/4 CCHCHC* + 11/4 H2(g)", "steps": [{"step": "Ni(CH2CHCH2)Cp(g) → Ni(CH2CHCH2)(Cp)*", "rev-vdW-DF2": [-0.6, 0.0, 3.8, 3.8, 3.7], "r²SCAN+rVV10": [-0.67, 0.0, 3.8, 3.8, 3.7], "optB88-vdW": [-0.69, 0.0, 3.8, 3.8, 3.7], "RPBE": [0.18, 0.18, -2.3, -1.8, -1.3]}, {"step": "Ni(CH2CHCH2)(Cp)* → Ni(cyclo[CCHCHCHCH])(CH2CHCH2)* + H*", "rev-vdW-DF2": [-0.82, 0.79, 5.0, 6.2, 7.1], "r²SCAN+rVV10": [-1.05, 0.69, 6.1, 7.1, 7.9], "optB88-vdW": [-0.65, 0.89, 3.9, 5.3, 6.3], "RPBE": [0.15, 1.32, -0.6, 1.6, 3.1], "bonds_at_the_saddle": "C–H 1.47 Å", "log10_prefactor": 13.2}, {"step": "Ni(cyclo[CCHCHCHCH])(CH2CHCH2)* → Ni(CH2CHCH2)* + cyclo[CCHCHCHCH]*", "rev-vdW-DF2": [0.32, 0.72, 6.2, 7.5, 8.4], "r²SCAN+rVV10": [0.38, 0.81, 5.2, 6.7, 7.7], "optB88-vdW": [0.23, 0.62, 7.2, 8.3, 9.1], "RPBE": [0.2, 0.61, 7.3, 8.4, 9.2], "bonds_at_the_saddle": "Ni–C 2.43 Å", "log10_prefactor": 13.8}, {"step": "cyclo[CCHCHCHCH]* → cyclo[CCCHCHCH]* + H*", "rev-vdW-DF2": [0.14, 0.7, 6.8, 8.0, 8.8], "r²SCAN+rVV10": [0.0, 0.71, 6.7, 7.9, 8.7], "optB88-vdW": [0.15, 0.69, 6.9, 8.0, 8.8], "RPBE": [0.01, 0.66, 7.3, 8.3, 9.1], "bonds_at_the_saddle": "C–H 1.69 Å", "log10_prefactor": 14.1}, {"step": "cyclo[CCCHCHCH]* → CCHCHCHC*", "rev-vdW-DF2": [-0.09, 0.7, 6.0, 7.2, 8.1], "r²SCAN+rVV10": [-0.18, 0.76, 5.3, 6.7, 7.6], "optB88-vdW": [-0.06, 0.7, 6.0, 7.3, 8.1], "RPBE": [-0.02, 0.78, 5.2, 6.6, 7.5], "bonds_at_the_saddle": "C–C 2.06 Å", "log10_prefactor": 13.4}, {"step": "Ni(CH2CHCH2)* → Ni(CH2CHCH)* + H*", "rev-vdW-DF2": [0.55, 1.24, 0.4, 2.4, 3.9], "r²SCAN+rVV10": [0.41, 1.19, 1.0, 2.9, 4.3], "optB88-vdW": [0.65, 1.39, -1.2, 1.1, 2.7], "RPBE": [0.95, 1.52, -2.5, 0.0, 1.8], "bonds_at_the_saddle": "C–H 1.62 Å", "log10_prefactor": 13.3}, {"step": "Ni(CH2CHCH)* → Ni* + CH2CHCH*", "rev-vdW-DF2": [0.49, 0.89, 3.6, 5.3, 6.4], "r²SCAN+rVV10": [0.56, 1.04, 2.0, 3.9, 5.3], "optB88-vdW": [0.48, 0.83, 4.2, 5.7, 6.8], "RPBE": [0.56, 0.87, 3.8, 5.4, 6.5], "bonds_at_the_saddle": "Ni–C 2.42 Å", "log10_prefactor": 13.1}, {"step": "CH2CHCH* → CHCHCH* + H*", "rev-vdW-DF2": [0.04, 0.65, 7.4, 8.4, 9.1], "r²SCAN+rVV10": [-0.08, 0.66, 7.2, 8.3, 9.1], "optB88-vdW": [0.07, 0.68, 7.1, 8.2, 9.0], "RPBE": [0.17, 0.71, 6.7, 7.9, 8.7], "bonds_at_the_saddle": "C–H 1.83 Å", "log10_prefactor": 14.1}, {"step": "CHCHCH* → C2H2* + CH*", "rev-vdW-DF2": [0.06, 0.96, 3.2, 4.9, 6.1], "r²SCAN+rVV10": [0.0, 0.92, 3.6, 5.3, 6.4], "optB88-vdW": [0.09, 1.05, 2.2, 4.1, 5.4], "RPBE": [0.0, 0.91, 3.8, 5.4, 6.5], "bonds_at_the_saddle": "C–C 1.90 Å", "log10_prefactor": 13.4}, {"step": "C2H2* → CHC* + H*", "rev-vdW-DF2": [0.48, 1.43, -0.3, 2.1, 3.8], "r²SCAN+rVV10": [0.38, 1.49, -1.0, 1.5, 3.3], "optB88-vdW": [0.51, 1.46, -0.7, 1.8, 3.6], "RPBE": [0.63, 1.56, -1.7, 1.0, 2.9], "bonds_at_the_saddle": "C–H 1.53 Å", "log10_prefactor": 14.7}, {"step": "CH* → C* + H*", "times": "1/2", "rev-vdW-DF2": [0.27, 1.14, 2.3, 4.2, 5.6], "r²SCAN+rVV10": [0.14, 1.1, 2.8, 4.7, 6.0], "optB88-vdW": [0.32, 1.2, 1.7, 3.8, 5.2], "RPBE": [0.41, 1.28, 0.9, 3.1, 4.6], "bonds_at_the_saddle": "C–H 1.72 Å", "log10_prefactor": 14.3}, {"step": "CH* + C* → CHC*", "times": "1/2", "rev-vdW-DF2": [-0.31, 1.16, 0.8, 2.9, 4.4], "r²SCAN+rVV10": [-0.29, 1.27, -0.4, 2.0, 3.7], "optB88-vdW": [-0.31, 1.13, 1.1, 3.2, 4.7], "RPBE": [-0.33, 1.18, 0.6, 2.8, 4.3], "bonds_at_the_saddle": "C–C 2.28 Å", "log10_prefactor": 13.1}, {"step": "2 CHC* → CCHCHC*", "times": "3/4", "rev-vdW-DF2": [-0.38, 1.03, 1.7, 3.6, 5.0], "r²SCAN+rVV10": [-0.14, 1.17, 0.3, 2.4, 4.0], "optB88-vdW": [-0.31, 1.15, 0.4, 2.6, 4.1], "RPBE": [-0.68, 0.85, 3.7, 5.3, 6.4], "bonds_at_the_saddle": "C–C 1.94 Å", "log10_prefactor": 12.7}, {"step": "2 H* → H2*", "times": "11/4", "note": "Its top is the highest of several saddles.", "rev-vdW-DF2": [0.57, 0.78, 5.4, 6.9, 7.9], "r²SCAN+rVV10": [0.86, 0.87, 4.4, 6.1, 7.3], "optB88-vdW": [0.44, 0.78, 5.5, 7.0, 8.0], "RPBE": [0.36, 0.74, 5.8, 7.3, 8.3], "bonds_at_the_saddle": "H–H 1.26 Å", "log10_prefactor": 13.8}, {"step": "H2* → H2(g)", "times": "11/4", "rev-vdW-DF2": [0.04, 0.04, 11.8, 11.7, 11.6], "r²SCAN+rVV10": [0.04, 0.04, 11.8, 11.7, 11.6], "optB88-vdW": [0.05, 0.05, 11.6, 11.6, 11.5], "RPBE": [-0.01, 0.0, 12.3, 12.1, 11.9], "log10_prefactor": 12.0}, {"step": "Ni* → Ni(s)"}, {"step": "Ni(s) + Al* → NiAl(s)"}]}, {"dose": "Al(CH3)3", "sum": "15/4 Al(CH3)3(g) + CCHCHCHC* + 3/4 CCHCHC* → 11/4 Al(CH3)2Cp(g) + Al* + 4 H2(g)", "steps": [{"step": "Al(CH3)3(g) → Al(CH3)3*", "times": "15/4", "rev-vdW-DF2": [-0.91, 0.0, 5.0, 4.9, 4.9], "r²SCAN+rVV10": [-1.08, 0.0, 5.0, 4.9, 4.9], "optB88-vdW": [-0.93, 0.0, 5.0, 4.9, 4.9], "RPBE": [0.05, 0.05, -0.9, -0.6, -0.3]}, {"step": "Al(CH3)3* → Al(CH3)2* + CH3*", "times": "15/4", "rev-vdW-DF2": [-0.11, 0.13, 11.9, 12.1, 12.2], "r²SCAN+rVV10": [-0.26, 0.06, 12.5, 12.6, 12.7], "optB88-vdW": [0.0, 0.21, 11.0, 11.4, 11.6], "RPBE": [-0.08, 0.19, 11.2, 11.6, 11.8], "bonds_at_the_saddle": "Al–C 2.90 Å", "log10_prefactor": 13.2}, {"step": "CCHCHCHC* → cyclo[CCCHCHCH]*", "rev-vdW-DF2": [0.09, 0.79, 4.8, 6.2, 7.3], "r²SCAN+rVV10": [0.18, 0.94, 3.2, 4.9, 6.2], "optB88-vdW": [0.06, 0.76, 5.1, 6.5, 7.5], "RPBE": [0.02, 0.79, 4.7, 6.2, 7.2], "bonds_at_the_saddle": "C–C 2.06 Å", "log10_prefactor": 13.2}, {"step": "Al(CH3)2* → Al(CH3)* + CH3*", "rev-vdW-DF2": [0.25, 0.42, 7.2, 8.0, 8.5], "r²SCAN+rVV10": [0.08, 0.36, 7.8, 8.5, 8.9], "optB88-vdW": [0.37, 0.45, 6.8, 7.7, 8.2], "RPBE": [0.39, 0.56, 5.7, 6.7, 7.4], "bonds_at_the_saddle": "Al–C 3.01 Å", "log10_prefactor": 11.7}, {"step": "CCHCHC* → 2 CHC*", "times": "3/4", "rev-vdW-DF2": [0.38, 1.41, -1.5, 1.1, 2.8], "r²SCAN+rVV10": [0.14, 1.31, -0.4, 1.9, 3.5], "optB88-vdW": [0.31, 1.47, -2.0, 0.6, 2.4], "RPBE": [0.68, 1.53, -2.7, 0.0, 2.0], "bonds_at_the_saddle": "C–C 1.94 Å", "log10_prefactor": 13.5}, {"step": "Al(CH3)* → Al* + CH3*", "rev-vdW-DF2": [1.26, 1.47, -3.4, -0.7, 1.2], "r²SCAN+rVV10": [1.33, 1.69, -5.6, -2.5, -0.4], "optB88-vdW": [1.33, 1.47, -3.3, -0.6, 1.3], "RPBE": [1.63, 1.81, -6.9, -3.6, -1.3], "bonds_at_the_saddle": "Al–C 3.02 Å", "log10_prefactor": 12.3}, {"step": "CH3* → CH2* + H*", "times": "23/4", "rev-vdW-DF2": [0.4, 0.87, 5.1, 6.5, 7.5], "r²SCAN+rVV10": [0.36, 0.89, 5.0, 6.4, 7.5], "optB88-vdW": [0.43, 0.92, 4.6, 6.1, 7.2], "RPBE": [0.53, 0.96, 4.2, 5.8, 6.9], "bonds_at_the_saddle": "C–H 1.88 Å", "log10_prefactor": 14.2}, {"step": "CH2* → CH* + H*", "times": "23/4", "rev-vdW-DF2": [-0.35, 0.29, 10.6, 11.1, 11.4], "r²SCAN+rVV10": [-0.42, 0.27, 10.8, 11.2, 11.5], "optB88-vdW": [-0.31, 0.34, 10.1, 10.6, 11.0], "RPBE": [-0.32, 0.3, 10.5, 11.0, 11.3], "bonds_at_the_saddle": "C–H 1.61 Å", "log10_prefactor": 13.6}, {"step": "CH* → C* + H*", "times": "1/4", "values": "as above"}, {"step": "cyclo[CCCHCHCH]* + H* → cyclo[CCHCHCHCH]*", "rev-vdW-DF2": [-0.14, 0.56, 6.8, 7.9, 8.7], "r²SCAN+rVV10": [0.0, 0.71, 5.3, 6.6, 7.6], "optB88-vdW": [-0.15, 0.54, 7.1, 8.2, 8.9], "RPBE": [-0.01, 0.65, 6.0, 7.2, 8.1], "bonds_at_the_saddle": "C–H 1.69 Å", "log10_prefactor": 12.9}, {"step": "2 CH* → C2H2*", "times": "7/4", "rev-vdW-DF2": [-0.52, 0.97, 2.6, 4.4, 5.7], "r²SCAN+rVV10": [-0.52, 1.05, 1.7, 3.7, 5.1], "optB88-vdW": [-0.5, 0.96, 2.7, 4.5, 5.8], "RPBE": [-0.55, 0.98, 2.5, 4.3, 5.6], "bonds_at_the_saddle": "C–C 2.20 Å", "log10_prefactor": 13.0}, {"step": "C2H2* + CH* → CHCHCH*", "times": "7/4", "rev-vdW-DF2": [-0.06, 0.9, 3.2, 4.9, 6.1], "r²SCAN+rVV10": [0.0, 0.93, 2.9, 4.7, 5.9], "optB88-vdW": [-0.09, 0.97, 2.5, 4.4, 5.6], "RPBE": [0.0, 0.91, 3.2, 4.9, 6.1], "bonds_at_the_saddle": "C–C 1.90 Å", "log10_prefactor": 12.8}, {"step": "CH* + C* → CHC*", "times": "1/4", "values": "as above"}, {"step": "CHCHCH* + CHC* → CHCHCHCHC*", "times": "7/4", "rev-vdW-DF2": [-0.59, 0.7, 5.2, 6.6, 7.5], "r²SCAN+rVV10": [-0.44, 0.8, 4.2, 5.7, 6.7], "optB88-vdW": [-0.56, 0.75, 4.8, 6.2, 7.2], "RPBE": [-0.95, 0.6, 6.4, 7.5, 8.3], "bonds_at_the_saddle": "C–C 2.16 Å", "log10_prefactor": 12.7}, {"step": "CHCHCHCHC* → cyclo[CCHCHCHCH]*", "times": "7/4", "rev-vdW-DF2": [-0.27, 0.89, 3.1, 4.8, 6.0], "r²SCAN+rVV10": [-0.12, 1.04, 1.6, 3.5, 4.9], "optB88-vdW": [-0.27, 0.92, 2.9, 4.6, 5.8], "RPBE": [-0.19, 1.03, 1.7, 3.6, 5.0], "bonds_at_the_saddle": "C–C 2.08 Å", "log10_prefactor": 12.6}, {"step": "cyclo[CCHCHCHCH]* + H* → (Cp)*", "times": "11/4", "rev-vdW-DF2": [-0.32, 0.75, 6.2, 7.6, 8.6], "r²SCAN+rVV10": [-0.31, 0.82, 5.4, 7.0, 8.1], "optB88-vdW": [-0.28, 0.72, 6.5, 7.9, 8.8], "RPBE": [-0.35, 0.54, 8.4, 9.4, 10.1], "bonds_at_the_saddle": "C–H 1.81 Å", "log10_prefactor": 14.2}, {"step": "Al(CH3)2* + (Cp)* → Al(CH3)2(Cp)*", "times": "11/4", "note": "Its lowest proposed path had no saddle. Any further barrier is the height of a pose on that path over the lowest one.", "rev-vdW-DF2": [0.19, 0.24, 9.5, 10.0, 10.2], "r²SCAN+rVV10": [0.17, 0.27, 9.8, 10.1, 10.4], "optB88-vdW": [0.19, 0.2, 9.5, 10.0, 10.2], "RPBE": [0.37, 0.37, 7.6, 8.3, 8.9], "log10_prefactor": 12.1}, {"step": "Al(CH3)2(Cp)* → Al(CH3)2Cp(g)", "times": "11/4", "rev-vdW-DF2": [1.26, 1.26, 6.0, 8.3, 9.8], "r²SCAN+rVV10": [1.64, 1.64, 2.0, 5.0, 7.0], "optB88-vdW": [1.11, 1.11, 7.6, 9.6, 11.0], "RPBE": [-0.47, 0.0, 13.0, 13.1, 13.1], "log10_prefactor": 19.4}, {"step": "2 H* → H2*", "times": "4", "values": "as above"}, {"step": "H2* → H2(g)", "times": "4", "values": "as above"}]}]}, "competing_reactions": {"fastest_steps_of_each_reactant_and_ligand": {"Ni(CH2CHCH2)(Cp)*": [{"step": "Ni(CH2CHCH2)(Cp)* → Ni(CH2CHCH2)Cp(g)", "rev-vdW-DF2": [0.6, 0.6, 10.8, 11.7, 12.4], "r²SCAN+rVV10": [0.67, 0.67, 10.1, 11.2, 11.9], "optB88-vdW": [0.69, 0.69, 9.9, 10.9, 11.7], "RPBE": [-0.18, 0.0, 13.0, 13.1, 13.1], "log10_prefactor": 17.1}, {"step": "Ni(CH2CHCH2)(Cp)* → Ni(cyclo[CCHCHCHCH])(CH2CHCH2)* + H*", "values": "as above"}, {"step": "Ni(CH2CHCH2)(Cp)* → Ni(CH2CHCH)(Cp)* + H*", "rev-vdW-DF2": [-0.91, 0.97, 3.6, 5.1, 6.1], "r²SCAN+rVV10": [-1.22, 0.89, 4.4, 5.7, 6.7], "optB88-vdW": [-0.7, 1.06, 2.6, 4.2, 5.4], "RPBE": [-0.02, 1.39, -0.9, 1.3, 2.9], "bonds_at_the_saddle": "C–H 1.67 Å", "log10_prefactor": 13.6}], "Al(CH3)3*": [{"step": "Al(CH3)3* → Al(CH3)2* + CH3*", "values": "as above"}, {"step": "Al(CH3)3* → Al(CH3)3(g)", "rev-vdW-DF2": [0.91, 0.91, 8.6, 10.2, 11.2], "r²SCAN+rVV10": [1.08, 1.08, 6.8, 8.6, 9.9], "optB88-vdW": [0.93, 0.93, 8.4, 10.0, 11.0], "RPBE": [-0.05, 0.0, 13.0, 13.1, 13.1], "log10_prefactor": 18.2}], "CH2CHCH2*": [{"step": "CH2CHCH2* → CH2CHCH* + H*", "rev-vdW-DF2": [0.18, 0.87, 4.7, 6.0, 7.0], "r²SCAN+rVV10": [0.0, 0.78, 5.6, 6.8, 7.7], "optB88-vdW": [0.27, 0.97, 3.6, 5.2, 6.2], "RPBE": [0.43, 1.09, 2.3, 4.1, 5.3], "bonds_at_the_saddle": "C–H 1.79 Å", "log10_prefactor": 13.7}], "(Cp)*": [{"step": "(Cp)* → cyclo[CCHCHCHCH]* + H*", "rev-vdW-DF2": [0.32, 1.06, 4.3, 6.1, 7.4], "r²SCAN+rVV10": [0.31, 1.13, 3.6, 5.5, 6.9], "optB88-vdW": [0.28, 1.0, 5.0, 6.7, 7.9], "RPBE": [0.35, 0.89, 6.2, 7.7, 8.7], "bonds_at_the_saddle": "C–H 1.81 Å", "log10_prefactor": 15.5}], "CH3*": [{"step": "CH3* → CH2* + H*", "values": "as above"}, {"step": "CH3* → CH3(g)", "rev-vdW-DF2": [1.69, 1.69, -0.5, 2.4, 4.4], "r²SCAN+rVV10": [1.69, 1.69, -0.6, 2.4, 4.4], "optB88-vdW": [1.59, 1.59, 0.5, 3.3, 5.2], "RPBE": [1.12, 1.12, 5.5, 7.4, 8.7], "log10_prefactor": 17.2}]}, "the_precursor_alone": {"about": "One dose and purge of the precursor on the clean face at 400 °C, in rev-vdW-DF2's simulation.", "gases_given_off_less_taken_up_per_nm2": {"H2(g)": 1.9, "Ni(CH2CHCH2)Cp(g)": -0.48}, "left_on_each_nm2": {"C2*": 1.0, "CCHCHCHC*": 0.28, "C*": 0.24}, "one_of_its_routes": "3/2 NiAl(s) + Ni(CH2CHCH2)Cp(g) → 1/2 Ni5Al3(s) + CCHCHCHC* + 7/2 H2(g) + 3/2 C2*", "steps": [{"step": "Ni(CH2CHCH2)Cp(g) → Ni(CH2CHCH2)(Cp)*", "values": "as above"}, {"step": "Ni(CH2CHCH2)(Cp)* → Ni(cyclo[CCHCHCHCH])(CH2CHCH2)* + H*", "values": "as above"}, {"step": "Ni(cyclo[CCHCHCHCH])(CH2CHCH2)* → Ni(CH2CHCH2)* + cyclo[CCHCHCHCH]*", "values": "as above"}, {"step": "cyclo[CCHCHCHCH]* → cyclo[CCCHCHCH]* + H*", "values": "as above"}, {"step": "cyclo[CCCHCHCH]* → CCHCHCHC*", "values": "as above"}, {"step": "Ni(CH2CHCH2)* → Ni(CH2CHCH)* + H*", "values": "as above"}, {"step": "Ni(CH2CHCH)* → Ni* + CH2CHCH*", "values": "as above"}, {"step": "CH2CHCH* → CHCHCH* + H*", "values": "as above"}, {"step": "CHCHCH* → C2H2* + CH*", "values": "as above"}, {"step": "C2H2* → CHC* + H*", "values": "as above"}, {"step": "CHC* → C2* + H*", "rev-vdW-DF2": [0.31, 1.29, 0.7, 2.9, 4.4], "r²SCAN+rVV10": [0.23, 1.29, 0.6, 2.8, 4.4], "optB88-vdW": [0.3, 1.3, 0.5, 2.7, 4.3], "RPBE": [0.36, 1.33, 0.2, 2.5, 4.1], "bonds_at_the_saddle": "C–H 1.44 Å", "log10_prefactor": 14.2}, {"step": "CH* → C* + H*", "values": "as above"}, {"step": "2 C* → C2*", "times": "1/2", "rev-vdW-DF2": [-0.28, 1.66, -4.2, -1.1, 1.0], "r²SCAN+rVV10": [-0.2, 1.82, -5.9, -2.5, -0.2], "optB88-vdW": [-0.33, 1.68, -4.5, -1.4, 0.8], "RPBE": [-0.38, 1.75, -5.2, -2.0, 0.3], "bonds_at_the_saddle": "C–C 2.00 Å", "log10_prefactor": 13.4}, {"step": "2 H* → H2*", "times": "7/2", "values": "as above"}, {"step": "H2* → H2(g)", "times": "7/2", "values": "as above"}, {"step": "Ni* → Ni(s)", "values": "as above"}, {"step": "5/2 NiAl(s) → 1/2 Ni5Al3(s) + Al*", "times": "3/5"}, {"step": "2/3 Ni(s) + Al* → 1/3 Ni2Al3(s)", "times": "3/2"}, {"step": "5/9 Ni2Al3(s) → 2/9 Ni5Al3(s) + Al*", "times": "9/10"}]}, "by_thermodynamics": {"about": "Each reactant's most favourable overall reaction by itself or with the film, whatever its rate, among the calculated solids and this network's gases, by rev-vdW-DF2's free energy at 300 °C.", "Ni(CH2CHCH2)Cp": {"reaction": "3/2 NiAl(s) + Ni(CH2CHCH2)Cp(g) → 1/2 Ni5Al3(s) + 11/2 C(s) + 5/2 CH4(g)", "agreement": "The functionals agree on the sign at 300 °C, where they differ by up to 0.96 eV, or 18% of its mean size."}, "Al(CH3)3": {"reaction": "2 NiAl(s) + Al(CH3)3(g) → Ni2Al3(s) + 3/4 C(s) + 9/4 CH4(g)", "agreement": "The functionals agree on the sign at 300 °C, where they differ by up to 0.20 eV, or 10% of its mean size."}}, "decomposition_in_the_gas": {"method": "Single points in Gaussian bases in our DFT code, on PBE0-D3(BJ) structures, for the single steps that a search with the learned potential OrbMol-v2 found likeliest. Saddles have transition-state theory's rates, and bonds that break without one a ceiling, from rejoining at every collision. The rates are for 10 Pa of the vapour in 100 Pa of N2, and are forward ones alone, so less is lost where the products rejoin. Surfaces, chains and routes of several steps aren't counted, and can be far faster. Against 5 measured rates of silanes' and aluminium alkyls' eliminations at high pressure, the rates were off by a mean factor of 18.1 in ωB97M-V, 19.8 in PBE0-D3(BJ) and 86.0 in r²SCAN-D4. As free-energy barriers, in ωB97M-V, 8 differences between them of over 0.2 eV (0.68 on average) were 29% off, and 100% had the right sign. So ωB97M-V missed our pass mark (tenfold, with differences under 50% off and 85% right in sign). No transition metal's rate was checked, nor the slowing at low pressure. These rates aren't in the simulation.", "Ni(CH2CHCH2)Cp": {"fastest_at_400_°C": "Ni(CH2CHCH2)Cp → NiHCp + CH2CCH2", "doubts": ["Some of these results are doubtful; see the notes after them."], "log10 of a ceiling on the calculated channels' forward rate per second at 200, 300 and 400 °C": {"ωB97M-V": [-7.3, -2.6, 0.7], "PBE0-D3(BJ)": [-8.6, -3.6, -0.2], "r²SCAN-D4": [-12.4, -6.8, -2.9], "ωB97M(2)": [-23.1, -15.6, -10.4], "CCSD(T)": [-15.0, -8.9, -4.7]}, "notes_on_the_results": {"doubts": ["The fastest channel, Ni(CH2CHCH2)Cp → NiHCp + CH2CCH2, needs a change of spin, so its real rate may be lower by many powers of ten.", "ωB97M-V's energy of Ni(CH2CHCH2)Cp → NiHCp + CH2CCH2 is 70 kJ/mol below CCSD(T)'s 337 (both electronic), so the main value is unsure.", "The energy of Ni(CH2CHCH2)Cp → NiHCp + CH2CCH2 by ωB97M(2) lies 97 kJ/mol outside the other functionals' 267 to 313 (all electronic). Either side may be wrong."]}}, "Al(CH3)3": {"fastest_at_400_°C": "Al(CH3)3 → Al(CH3)2 + CH3", "log10 of a ceiling on the calculated channels' forward rate per second at 200, 300 and 400 °C": {"ωB97M-V": [-21.6, -14.8, -9.9], "PBE0-D3(BJ)": [-18.9, -12.6, -8.1], "r²SCAN-D4": [-17.6, -11.4, -7.1], "ωB97M(2)": [-21.1, -14.3, -9.6], "CCSD(T)": [-20.3, -13.7, -9.0]}}}}, "simulated_growth": {"about": "Simulated every 25 °C. Growth is the metal's atoms a nm² in the last cycle, and counts from 0.15. It's unlimited, as in chemical vapour deposition, if it's over 30 or if a dose of the precursor by itself still deposits over a quarter as much after 200 to 1,900 s of it, on the shared steps, which lack any traps or routes that this cycle's add. That deposit may then still be changing, by tenfold or more. What one reactant deposits otherwise is named at about that share, and etching is a net loss of the metal. Such rates assume an endless supply of gas. Self-limited growth needn't be saturated, since the cycle may clear the residues that stop a reactant by itself. A window is where growth is self-limited, the metal's share of the deposit is within 9 at.% of the film's, the precursor doesn't go on depositing with its residues, and no foreign solid is named. One is named only if it's favoured at the end of every dose (in unlimited growth, of the precursor's), among the elements and the incomplete set of compounds, nearly all binary, that were calculated. The face also has to hold over one atom a nm² of each of its foreign elements, even if only in whole ligands, so a solid may be favoured within a window too. Of several, the one that gains most for each of its atoms is named, though another may be more stable. All four functionals put every checked deposition from a halide, a carbonyl or RuO4 too far uphill, by about half of its enthalpy's mean size, so a lack of growth, or etching, may be false even where they agree.", "doubt": "The precursor's carbon has no sink in the model's main runs, so any that stays shuts the face, and limits the growth by assumption. A lack of deposition by the precursor alone, or a window's upper end, is therefore no sign that it's stable. In the other limit, if its carbon can also become graphite with no barrier, which may be too easy, the precursor alone first goes on depositing at 400 °C in rev-vdW-DF2. Only bare C atoms and chains become graphite, so any other fragments can jam the face, and delay that by over 100 K.", "rev-vdW-DF2": {"outcomes": {"50 to 650 °C": "no growth of NiAl, with solid C favoured"}, "°C": [100, 150, 200, 250, 300, 350, 400], "Ni in a cycle": [0, 0, 0, 0, 0, 0, 0], "Al in a cycle": [0, 0, 0, 0.12, 0.008, 0.011, 0.005], "Ni from the precursor alone, with no sink for its carbon": [0.0095, 0, 0, 0, 0, 0, 0], "Ni from the precursor alone, if its residues can form solids, and its carbon graphite, with no barrier": [0.0098, 0.0072, 0, 0, 0, 0.043, 0.43], "atoms from Al(CH3)3 alone, in one dose after a long exposure of the clean face": [0, 0, 0.018, 0.058, 0.013, 0.024, 0.0086], "still_changing_in_the_last_cycle": "200 to 225, 275 and 625 °C", "C left in broken ligands by its first dose": [0.6, 1.1, 1.9, 2.5, 2.9, 3.4, 3.9], "at_400_°C_where_the_cycles_give_no_growth": {"left_on_each_nm2": {"Al*": 13, "Al(CH3)*": 6.4, "CCHCHCC*": 4.0, "CCHCHC*": 0.26}}}, "r²SCAN+rVV10": {"outcomes": {"50 to 650 °C": "no growth of NiAl, with solid C favoured"}, "°C": [100, 150, 200, 250, 300, 350, 400], "Ni in a cycle": [0, 0, 0, 0, 0, 0, 0], "Al in a cycle": [0, 0, 0, 0.006, 0.0089, 0.019, 0.032], "Ni from the precursor alone, with no sink for its carbon": [0.007, 0, 0, 0, 0, 0, 0], "Ni from the precursor alone, if its residues can form solids, and its carbon graphite, with no barrier": [0.007, 0, 0, 0, 0, 0.084, 0.72], "still_changing_in_the_last_cycle": "275 and 425 to 450 °C", "C left in broken ligands by its first dose": [5.6, 7.0, 6.4, 6.1, 6.3, 6.9, 8.0], "at_400_°C_where_the_cycles_give_no_growth": {"left_on_each_nm2": {"Al*": 13, "Al(CH3)*": 8.1, "CCHCHCC*": 4.3}}}, "optB88-vdW": {"outcomes": {"50 to 650 °C": "no growth of NiAl, with solid C favoured"}, "°C": [100, 150, 200, 250, 300, 350, 400], "Ni in a cycle": [0, 0, 0, 0, 0, 0, 0], "Al in a cycle": [0, 0, 0, 0.052, 0.011, 0.024, 0.046], "Ni from the precursor alone, with no sink for its carbon": [0, 0.014, 0, 0, 0, 0, 0], "Ni from the precursor alone, if its residues can form solids, and its carbon graphite, with no barrier": [0, 0.015, 0.011, 0.0059, 0, 0.007, 0.068], "still_changing_in_the_last_cycle": "225, 275 to 300 and 375 to 450 °C", "C left in broken ligands by its first dose": [0.43, 0.66, 1.2, 2.0, 2.6, 3.1, 3.4], "at_400_°C_where_the_cycles_give_no_growth": {"left_on_each_nm2": {"Al*": 13, "Al(CH3)*": 6.4, "CCHCHCC*": 4.3}}}, "RPBE": {"outcomes": {"50 to 125 °C": "no growth of NiAl", "150 to 325 °C": "no growth of NiAl, with solid C favoured", "350 to 375 °C": "no growth of NiAl, with solid C favoured; the co-reactant by itself, from the clean face, goes on depositing its own metal", "400 to 650 °C": "the cycles deposit an excess of the co-reactant's metal, with solid C favoured; the co-reactant by itself, from the clean face, goes on depositing its own metal"}, "°C": [100, 150, 200, 250, 300, 350, 400], "Ni in a cycle": [0, 0, 0, 0, 0, 0, 0], "Al in a cycle": [0, 0, 0, 0, 0.022, 0.44, 1.2], "Ni from the precursor alone, with no sink for its carbon": [0, 0, 0, 0, 0, 0, 0], "Ni from the precursor alone, if its residues can form solids, and its carbon graphite, with no barrier": [0, 0, 0, 0, 0, 0, 0], "atoms from Al(CH3)3 alone, in one dose after a long exposure of the clean face": [0, 0, 0, 0, 0.013, 0.28, 0.93], "still_changing_in_the_last_cycle": "475 to 650 °C", "C left in broken ligands by its first dose": [0, 0, 0, 0, 0, 0, 0], "at_375_°C_where_the_cycles_give_no_growth": {"left_on_each_nm2": {"Al*": 13, "Al(CH3)*": 4.9, "C2*": 2.1, "CCHCHCC*": 0.22}}}, "rev-vdW-DF2, if every adsorbate crowds every other": {"50 to 650 °C": "no growth of NiAl, with solid C favoured"}}, "one_simulated_cycle": {"about": "Cycle 100 of rev-vdW-DF2's simulation at 400 °C, on each nm². Only the largest amounts are given.", "doses": [{"dose": "Ni(CH2CHCH2)Cp", "gases_given_off_less_taken_up": {}, "left_after_its_purge": {"Al*": 13, "Al(CH3)*": 6.4, "CCHCHCC*": 4.0, "CCHCHC*": 0.26, "C2*": 0.2}, "change_in_solids": {}}, {"dose": "Al(CH3)3", "gases_given_off_less_taken_up": {"CH3(g)": 0.014, "Al(CH3)3(g)": -0.005}, "left_after_its_purge": {"Al*": 13, "Al(CH3)*": 6.4, "CCHCHCC*": 4.0, "CCHCHC*": 0.26, "C2*": 0.2}, "change_in_solids": {}}]}, "simulated_window_up_to_400_°C": {"rev-vdW-DF2": "none", "r²SCAN+rVV10": "none", "optB88-vdW": "none", "RPBE": "none", "agreement": "No functional has one.", "rev-vdW-DF2, if every adsorbate crowds every other": "none"}}